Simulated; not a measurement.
{"formula": "K3Fe(PO4)2", "space_group": "P-3m1", "property": "altermagnetism and spin splitting", "method": {"name": "r²SCAN+U (U = 2.5 eV on Fe)", "program": "dft", "known_error": "Its classing of a given order agreed with a second analysis for all 137 antiferromagnets in our tests, so it is as sure as the calculated order and structure."}, "notes": ["These values belong to the calculated collinear order, which may well not be the real one, and another order would have others.", "The remaining notes are on the crystal's structure and ground state.", "In our tests on oxides, the gap in r²SCAN with a U missed measured ones by 0.5 eV on average, and was about as often too wide as too narrow.", "r²SCAN+U can choose the wrong magnetic order, or give one to a crystal that really has none."], "caution": "The crystal's structure or ground state is in some doubt; see the notes after the results.", "values": {"is_altermagnet": false, "largest_spin_moment_within_a_sphere_μB": 4.09}, "structure": {"cell": {"a": 5.388, "c": 7.499}, "sites": [["K", "1a", 0, 0, 0], ["K", "2d", "1/3", "2/3", 0.2702], ["Fe", "1b", 0, 0, 0.5], ["P", "2d", "1/3", "2/3", 0.726], ["O", "2d", "1/3", "2/3", 0.9269], ["O", "6i", 0.1768, 0.8232, 0.6556]], "relaxed_in": "r²SCAN+U (U = 2.5 eV on Fe)", "starting_structure": "a calculated one, made by putting other elements into a structure from the Materials Project or the Crystallography Open Database and relaxing it with the learned potential PET-OMat"}, "ground_state": {"method": "r²SCAN+U", "program": "dft", "energy_above_hull_meV_per_atom": 11, "magnetic_order": "antiferromagnetic"}, "notes_on_the_results": {"notes": ["In the calculated order, spins are opposed in 2/3 of the Fe–Fe pairs at 5.39 Å and in all at 7.50 Å. The real crystal's pattern can be another.", "It isn't an altermagnet, since a translation takes one spin's atoms to the other's, which makes the two spins' bands the same at every k-point. None of the orders that were searched is one.", "The remaining notes are on the crystal's structure and ground state.", "The crystal lies 11 meV per atom above another structure of this formula, one built by analogy with a form of Na₃FeP₂O₈, in space group C2/c."]}}